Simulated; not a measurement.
{"formula": "Na3AlS3", "space_group": "P2_1/c", "property": "elastic stiffness", "method": {"name": "r²SCAN, from the stresses under strains of about 1% with the atoms relaxed, at 0 K", "program": "dft", "known_error": "In our tests of r²SCAN on semiconductors and insulators without moments, the bulk modulus was typically 6% from the measured one (167 crystals), and the shear modulus 4%, mostly too high (57)."}, "notes": ["The constants are the independent ones, in Voigt's notation, with x along a and y in the plane of a and b.", "The first three moduli are a polycrystal's, as Hill's means of Reuss's and Voigt's bounds, and they give the sound speeds and the Debye temperature. The hydrostatic bulk modulus is a single crystal's, in the limit of zero pressure. The minimum conductivity is Cahill's estimate of what vibrations alone would carry in the same solid fully disordered, at high temperature, and isn't the crystal's.", "An elastically stable crystal can still have unstable vibrations.", "The remaining notes are on the crystal's structure and ground state.", "The gap in r²SCAN is typically 20 to 30% too narrow, by our tests."], "structure": {"cell": {"a": 7.156, "b": 6.866, "c": 14.49, "beta": 119.14}, "sites": [["Na", "4e", 0.0678, 0.0347, 0.2904], ["Na", "4e", 0.2689, 0.5091, 0.6136], ["Na", "4e", 0.3035, 0.0093, 0.6002], ["Al", "4e", 0.3366, 0.6384, 0.4192], ["S", "4e", 0.0542, 0.7476, 0.9263], ["S", "4e", 0.3438, 0.7362, 0.2752], ["S", "4e", 0.3528, 0.1963, 0.9307]], "relaxed_in": "r²SCAN", "starting_structure": "a calculated one from the Materials Cloud three-dimensional crystals database, as copied in the data set Massive Atomic Diversity"}, "values": {"bulk_modulus_GPa": 29.2, "shear_modulus_GPa": 12.3, "young_modulus_GPa": 32.4, "poisson_ratio": 0.32, "elastically_stable": true, "elastic_constants_GPa": {"C11": 48.9, "C12": 15.2, "C13": 22.5, "C22": 48.0, "C23": 22.7, "C33": 47.9, "C44": 13.4, "C55": 15.9, "C66": 9.3, "C15": -1.2, "C25": 7.9, "C35": 0.2, "C46": 4.7}, "density_g_per_cm3": 2.05, "hydrostatic_bulk_modulus_GPa": 28.9, "bulk_modulus_bounds_GPa": [28.9, 29.5], "shear_modulus_bounds_GPa": [11.2, 13.3], "universal_anisotropy_index": 0.95, "bulk_over_shear_modulus": 2.38, "young_moduli_along_x_y_z_GPa": [37.4, 32.7, 31.5], "linear_compressibilities_along_x_y_z_per_TPa": [12.0, 14.0, 8.66], "longitudinal_sound_speed_km_per_s": 4.71, "transverse_sound_speed_km_per_s": 2.45, "mean_sound_speed_km_per_s": 2.74, "debye_temperature_K": 290, "minimum_lattice_thermal_conductivity_W_per_m_K": 0.68}, "ground_state": {"method": "r²SCAN", "program": "dft", "energy_above_hull_meV_per_atom": 0, "magnetic_order": "none"}, "run_times": {"this_property": ["r²SCAN relaxation in a fixed cell for the elastic constants, 9 runs (28 atoms, 36 k-points): from 11 s (4 steps) to 62 s (5 steps) on 16 vCPUs, summing to 5.4 min."]}}